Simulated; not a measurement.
{"material": "amorphous Y₄₀Al₃₀Hf₁₇Ta₁₃ oxide", "family": "amorphous high-κ oxides", "design": {"base": "Y", "second": "Al", "second_percent": 30, "third": "Hf", "third_percent": 17, "fourth": "Ta", "fourth_percent": 13, "nitrogen": 0}, "nominal_atomic_percent": {"Al": 11.05, "Hf": 6.26, "O": 63.17, "Ta": 4.79, "Y": 14.73}, "method": "One cell of this glass, which learned potentials quenched from the melt and DFT then relaxed. One cell's values scatter about the glass's. Springs kept the hot anions from pairing. So fast a quench leaves more disorder than a real glass has, and the composition may really crystallise or unmix. VASP then calculated the cells in r²SCAN+rVV10 at one k-point, without spin. A cell counts as relaxed if no force is over 0.15 eV/Å. A learned potential proposes how the ions follow a strain or a field, and directions in which it slides are pinned. That can leave one cell's modulus a fifth too high. The moduli are Voigt's averages, an upper bound. Neighbours are counted within 1.32 times the cation's usual distance to its three nearest anions, and their means are over the cations. The mean bond length averages each kind of bond's median. The formation energy is from the elements' crystals and molecules, whose runs had their own cutoff and k-meshes, with no correction. The electrons' responses are plain r²SCAN's. The spectrum is of independent electrons on a finer mesh, with the empty bands raised by HSE06's shift. Tauc's line is fitted where α is 30,000 to 200,000 per cm, and no gap is given where it ends well below the cells' lowest transitions. The index is at 633 nm, from ε∞ in a finite field, with that spectrum's dispersion.", "check_against_measurements": {"summary": "Against measurements on dense films and bulk glasses of oxides and oxynitrides, this method's mean error, and its root-mean-square error in a change, were: density 1% low and 5% (45 cases); Young's modulus 18% low and 21% (29 cases); index 1% high and 3% (34 cases); dielectric constant κ 3% low and 37% (76 cases); Tauc gap 13% low and 23% (31 cases, and 1 with no value). Over amorphous materials of all sorts, they were 1% high and 2% for 50 bond lengths, and 1% high and 13% for 53 coordination numbers. No formation energy or thermal conductivity was compared.", "properties": {"density": {"bar": "met", "least_change_taken_as_resolved": "12%"}, "Young's modulus": {"bar": "missed, with an error in a change of 21% (23% among films), against a bar of 11% and 64% for predicting no change", "least_change_taken_as_resolved": "26%"}, "refractive index": {"bar": "missed, with an error in a change of 4.1% among films, against a bar of 3.5% and 19% for predicting no change", "least_change_taken_as_resolved": "7%"}, "dielectric constant κ": {"bar": "missed, with an error in a change of 37% (45% among films), against a bar of 15% and 90% for predicting no change", "least_change_taken_as_resolved": "57%"}, "Tauc gap": {"bar": "missed, with an error in a change of 23%, against a bar of 9% and 39% for predicting no change", "least_change_taken_as_resolved": "26%"}, "mean bond length": {"bar": "missed, with an error in a change of 2.7% among films, against a bar of 2% and 22% for predicting no change", "least_change_taken_as_resolved": "4%"}, "mean coordination number": {"bar": "missed, with an error in a change of 13% (15% among films), against a bar of 10% and 69% for predicting no change", "least_change_taken_as_resolved": "17%"}}}, "atoms_in_the_cell": {"Al": 11, "Hf": 6, "O": 65, "Ta": 5, "Y": 16}, "density_g_per_cm3": 6.001, "youngs_modulus_gpa": 148.061, "mean_coordination": 5.895, "mean_bond_length_angstrom": 2.138, "formation_energy_ev_per_atom": -3.544, "static_dielectric_constant": 16.282, "refractive_index": 1.964, "tauc_gap_ev": 5.347, "bulk_modulus_gpa": 121.244, "shear_modulus_gpa": 57.102, "electronic_dielectric_constant": 3.751, "hse06_gap_between_levels_at_gamma_ev": 5.166, "failures": [], "structure_from_the_learned_potential": {"cubic_cell_side_angstrom": 10.961, "positions_angstrom": {"Al": [[6.175, 9.658, 3.912], [6.691, 6.972, 1.949], [9.838, 10.737, 4.32], [0.536, 2.415, 8.403], [2.916, 2.881, 10.463], [9.466, 8.287, 2.121], [0.046, 8.215, 5.896], [3.071, 5.234, 6.197], [6.28, 9.781, 0.953], [7.191, 0.959, 6.219], [7.42, 1.211, 1.792]], "Hf": [[2.867, 8.166, 4.231], [0.249, 8.486, 9.726], [0.123, 5.545, 3.612], [8.246, 6.73, 4.869], [8.194, 3.992, 2.122], [2.143, 5.47, 9.505]], "O": [[1.034, 7.064, 4.923], [3.2, 1.133, 5.93], [1.364, 9.308, 3.398], [8.945, 2.092, 1.604], [2.585, 1.517, 0.633], [10.25, 2.178, 9.665], [9.166, 3.489, 7.101], [9.277, 8.886, 9.467], [0.26, 6.453, 9.87], [6.399, 2.651, 1.517], [8.214, 7.525, 1.173], [7.2, 5.465, 6.194], [6.554, 2.62, 6.597], [10.146, 9.651, 5.613], [10.158, 4.549, 1.989], [0.441, 8.356, 7.659], [4.918, 10.757, 0.287], [4.658, 4.593, 6.665], [6.385, 5.33, 8.898], [6.336, 0.124, 2.676], [7.791, 3.211, 3.945], [6.147, 8.631, 2.358], [2.388, 8.818, 9.536], [1.865, 5.087, 2.695], [2.146, 1.855, 8.946], [9.725, 7.121, 3.416], [7.193, 2.807, 9.255], [2.702, 1.93, 3.368], [1.393, 3.849, 0.012], [4.699, 8.866, 7.19], [4.659, 2.11, 9.981], [2.713, 9.645, 1.042], [9.522, 7.285, 6.341], [3.519, 4.09, 9.248], [3.652, 6.82, 5.627], [7.899, 4.805, 0.327], [3.569, 7.277, 2.608], [9.778, 5.073, 5.048], [7.254, 8.46, 4.81], [0.534, 3.464, 4.11], [7.558, 0.163, 7.74], [10.888, 8.434, 1.017], [8.919, 5.298, 8.766], [4.422, 9.475, 4.322], [4.493, 4.624, 3.511], [5.427, 6.074, 1.044], [0.179, 0.997, 4.348], [7.251, 5.775, 3.207], [7.567, 0.055, 0.375], [8.542, 0.767, 5.1], [2.485, 9.481, 5.931], [0.592, 10.408, 10.416], [7.223, 7.818, 7.965], [9.456, 9.93, 2.772], [3.869, 3.701, 1.018], [0.599, 4.16, 8.619], [2.798, 6.156, 0.331], [3.875, 6.757, 8.945], [6.148, 8.51, 10.64], [0.469, 2.042, 6.674], [0.315, 0.698, 1.666], [5.952, 10.945, 5.414], [4.514, 0.358, 7.976], [1.889, 5.893, 7.387], [2.447, 3.636, 5.876]], "Ta": [[7.556, 4.06, 7.915], [3.622, 5.403, 2.053], [4.224, 10.377, 6.21], [1.697, 2.035, 5.058], [1.021, 9.911, 1.681]], "Y": [[2.867, 10.957, 10.024], [9.777, 0.6, 10.954], [8.617, 9.236, 7.347], [2.644, 7.987, 7.544], [10.523, 5.436, 7.218], [5.76, 4.075, 10.669], [4.017, 7.898, 10.943], [5.515, 6.722, 7.356], [6.042, 4.123, 4.877], [6.224, 0.679, 9.457], [7.77, 7.11, 9.917], [10.19, 4.392, 10.446], [9.631, 2.718, 5.131], [1.126, 2.767, 1.982], [4.374, 1.533, 1.842], [3.93, 2.585, 7.614]]}}, "structure_relaxed_by_dft": {"cubic_cell_side_angstrom": 10.942, "positions_angstrom": {"Al": [[6.161, 9.64, 3.902], [6.669, 6.961, 1.947], [9.83, 10.726, 4.291], [0.533, 2.399, 8.391], [2.908, 2.873, 10.448], [9.46, 8.266, 2.105], [0.056, 8.208, 5.879], [3.071, 5.229, 6.191], [6.266, 9.762, 0.949], [7.182, 0.951, 6.204], [7.409, 1.213, 1.798]], "Hf": [[2.857, 8.152, 4.22], [0.253, 8.467, 9.721], [0.123, 5.532, 3.599], [8.241, 6.711, 4.858], [8.16, 3.993, 2.116], [2.135, 5.461, 9.492]], "O": [[1.038, 7.045, 4.914], [3.197, 1.128, 5.928], [1.349, 9.285, 3.398], [8.931, 2.093, 1.591], [2.578, 1.511, 0.64], [10.225, 2.16, 9.642], [9.158, 3.487, 7.095], [9.267, 8.913, 9.479], [0.251, 6.435, 9.84], [6.388, 2.653, 1.514], [8.194, 7.511, 1.178], [7.19, 5.452, 6.185], [6.54, 2.606, 6.576], [10.141, 9.645, 5.584], [10.13, 4.535, 1.99], [0.432, 8.362, 7.648], [4.906, 10.727, 0.271], [4.659, 4.592, 6.67], [6.374, 5.33, 8.883], [6.322, 0.125, 2.674], [7.773, 3.2, 3.936], [6.112, 8.614, 2.348], [2.374, 8.798, 9.531], [1.848, 5.069, 2.67], [2.142, 1.852, 8.939], [9.716, 7.115, 3.409], [7.166, 2.806, 9.236], [2.707, 1.913, 3.369], [1.385, 3.839, 0.011], [4.691, 8.852, 7.189], [4.634, 2.091, 9.969], [2.715, 9.634, 1.055], [9.513, 7.281, 6.323], [3.516, 4.084, 9.237], [3.655, 6.811, 5.614], [7.879, 4.813, 0.319], [3.574, 7.26, 2.608], [9.745, 5.067, 5.034], [7.244, 8.437, 4.78], [0.552, 3.483, 4.131], [7.564, 0.171, 7.73], [10.888, 8.385, 1.015], [8.895, 5.297, 8.746], [4.409, 9.459, 4.316], [4.471, 4.585, 3.503], [5.412, 6.052, 1.049], [0.164, 1.025, 4.312], [7.227, 5.764, 3.203], [7.546, 0.057, 0.382], [8.526, 0.761, 5.075], [2.473, 9.462, 5.917], [0.596, 10.38, 10.432], [7.243, 7.809, 7.94], [9.463, 9.916, 2.737], [3.858, 3.687, 1.005], [0.594, 4.142, 8.597], [2.788, 6.148, 0.335], [3.862, 6.742, 8.938], [6.139, 8.483, 10.625], [0.468, 2.002, 6.67], [0.309, 0.711, 1.659], [5.955, 10.909, 5.4], [4.521, 0.364, 7.955], [1.886, 5.886, 7.375], [2.451, 3.629, 5.886]], "Ta": [[7.534, 4.063, 7.887], [3.612, 5.391, 2.04], [4.217, 10.363, 6.191], [1.691, 2.04, 5.058], [1.008, 9.901, 1.673]], "Y": [[2.875, 10.941, 10.013], [9.744, 0.578, 10.931], [8.641, 9.237, 7.346], [2.641, 7.981, 7.541], [10.509, 5.433, 7.206], [5.741, 4.07, 10.639], [4.006, 7.896, 10.939], [5.513, 6.727, 7.345], [6.021, 4.11, 4.861], [6.216, 0.677, 9.438], [7.763, 7.095, 9.902], [10.15, 4.367, 10.424], [9.613, 2.719, 5.125], [1.118, 2.761, 1.982], [4.363, 1.525, 1.844], [3.94, 2.585, 7.614]]}}, "run_times": ["melt and quench on the learned potential PET-MAD-S 1.6 (with VASP's single points, to correct its pressure), 6 runs (98 to 103 atoms): 6,567 to 7,632 s each on 4 vCPUs (AMD EPYC).", "r²SCAN+rVV10 relaxation in VASP, 6 runs (98 to 103 atoms): 430 to 811 s each on 16 vCPUs (AMD EPYC, Intel Xeon).", "r²SCAN response to a field in VASP, 4 runs (98 to 103 atoms): 870 to 2,704 s each on 16 vCPUs (AMD EPYC, Intel Xeon).", "r²SCAN+rVV10 force constants in VASP, 4 runs (98 to 103 atoms): 635 to 892 s each on 16 vCPUs (AMD EPYC).", "r²SCAN+rVV10 elastic constants in VASP, 6 runs (98 to 103 atoms): 757 to 1,042 s each on 16 vCPUs (AMD EPYC, Intel Xeon).", "HSE06 levels in VASP, 4 runs (98 to 103 atoms): 199 to 292 s each on 16 vCPUs (AMD EPYC, Intel Xeon).", "r²SCAN optical spectrum in VASP, 4 runs (98 to 103 atoms): 674 to 1,210 s each on 16 vCPUs (AMD EPYC, Intel Xeon)."]}